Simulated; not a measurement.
{"material": "WIr₃ on 6H-SiC(000-1)", "family": "contacts to silicon carbide", "design": {"semiconductor": "6H-SiC", "face": "(000-1)", "contact": "WIr3"}, "name": "WIr₃ on 6H-SiC(000-1)", "semiconductor": "6H-SiC", "semiconductor_face": "(000-1)", "contact": "WIr3", "contact_structure": "relaxed from COD 1538094", "contact_space_group": "P6_3/mmc", "spin": "none, so any magnetic order is left out", "terminating_element": null, "segregated_element": null, "method": "Periodic cells of alternating semiconductor and contact, each with two interfaces and its own orientation of the contact, which takes the strain. The learned potential PET-MAD chose each cell's endings and arrangement. Our DFT code then relaxed all but the semiconductor's middle in r²SCAN (PAW, 480 eV). A barrier joins r²SCAN's Fermi level to the bulk's HSE06 band edges through the electrostatic potential in that middle, with spin–orbit coupling in the valence edge. It is the named face's, and the interface energy is the mean of that face's and the opposite one's. The interface energy is against the bulk semiconductor and the strained contact, whose strain energy is the learned potential's, at the chemical potentials given, which are in the middle of any range that is left free, and against the pure element for any added atoms. That with no reservoir has each cell at the potentials that favour it least, of those that the two crystals allow. A relaxation has settled once its forces are under 0.12 eV/Å and the next step promises under 0.03 eV, or once they are under 0.35 eV/Å and two steps have gained under 0.03 eV.", "check_against_measurements": {"summary": "This method failed its comparison with measurements on such contacts. Against 8 published barriers of cleanly laid or reacted contacts on bare 6H-SiC, it was 0.39 eV off (root mean square), and 0.18 eV too high on average. Seven more, on oxygen-covered 3C-SiC, were 0.71 eV too low. Over all 15, the difference between two contacts was 0.51 eV off, which is worse than the 0.41 eV of predicting none, and had the right sign in only 12 of 23 pairs that differ by 0.2 eV or more. Most compounds, and interface energies, are unchecked. The calculated gaps are 0.11 to 0.14 eV under the measured ones in Hara's thesis (Kyoto University). So these values are this method's, and aren't known to be a real contact's.", "properties": {}}, "notes": ["on this polar face the barrier is rough, as the potential's slope in the semiconductor's middle is followed in a straight line to the face", "every interface is clean and at 0 K; the search lets the outer 3 to 4 Å of each crystal mix, which for a reactive metal can take up most or all of the contact, as that may be only 11 Å thick", "the search is short and can miss the lowest arrangement, and the barriers have no image lowering or band bending", "the k-mesh is shifted to leave out the zone's centre, so states at a band's very edge aren't sampled; a negative barrier means that the Fermi level lies in the band, and its size is rough", "VASP supplied the band edges' small steps from the k-mesh to the true extrema, and the spin–orbit shift", "the search could add or remove outer atoms, so the element that meets the contact needn't be the one that usually ends this face"], "electron_barrier_eV": 1.68, "hole_barrier_eV": 1.23, "hse06_band_gap_eV": 2.91, "interface_energy_J_per_m2": 1.26, "interface_energy_with_no_reservoir_J_per_m2": 1.82, "values_are": "means over the cells", "cells_without_a_result": 0, "barrier_standard_error_eV": 0.73, "barrier_standard_error_is": "from these cells' scatter", "chemical_potentials_against_the_elements_eV": {"Si": -0.36, "C": -0.36, "W": -0.73, "Ir": -0.24}, "cells": [{"contact_face": "(0001)", "contact_strains_percent": [-3.3, -3.3], "area_angstrom2": 24.6, "formula": "C24Ir18Si27W5", "electron_barrier_eV": 2.41, "hole_barrier_eV": 0.5, "interface_energy_J_per_m2": 1.06, "rough_electron_barrier_at_the_opposite_face_eV": 1.13, "k_mesh": [6, 6, 1], "largest_force_eV_per_angstrom": 0.253, "relaxation_settled": true, "thickest_mixed_layer_angstrom": 0.3, "contact_atoms": 23, "contact_atoms_over_3.6_angstrom_from_the_semiconductors": 13, "structure_from_the_learned_potential": {"lattice_angstrom": [[4.615, 2.664, 0.0], [-4.615, 2.664, 0.0], [-1.524, -0.879, 35.485]], "species": ["W", "Ir", "Ir", "Ir", "Ir", "Ir", "Ir", "W", "Si", "Si", "Si", "C", "C", "C", "Si", "Si", "Si", "C", "C", "C", "Si", "Si", "Si", "C", "C", "C", "Si", "Si", "Si", "C", "C", "C", "Si", "Si", "Si", "C", "C", "C", "Si", "Si", "Si", "C", "C", "C", "Si", "Si", "Si", "C", "C", "C", "Si", "Si", "Si", "C", "C", "C", "Si", "Si", "Ir", "Ir", "Ir", "Si", "Ir", "Ir", "Ir", "W", "Ir", "Ir", "Ir", "W", "Ir", "Ir", "Ir", "W"], "cartesian_positions_angstrom": [[1.525, 0.889, -14.956], [-0.792, 2.221, -14.934], [-0.776, 4.889, -14.932], [1.524, 3.542, -14.932], [-0.015, 0.926, -12.715], [-2.35, 2.206, -12.715], [2.326, 2.206, -12.714], [-0.012, 3.554, -12.74], [0.016, 1.7, -10.424], [-3.015, 1.828, -10.423], [3.005, 1.805, -10.425], [0.001, 3.554, -9.899], [3.078, 3.554, -9.717], [-3.075, 3.555, -9.689], [-0.001, 3.555, -7.928], [3.077, 3.554, -7.858], [-3.076, 3.555, -7.845], [-1.525, 2.671, -7.249], [1.526, 2.676, -7.25], [-0.002, 5.316, -7.249], [-1.53, 2.669, -5.356], [-0.001, -0.007, -5.356], [1.534, 2.67, -5.356], [1.538, 0.888, -4.725], [-1.538, 0.89, -4.723], [0.002, 3.553, -4.712], [1.538, 0.888, -2.831], [-1.538, 0.888, -2.831], [0.0, 3.553, -2.831], [0.0, 1.776, -2.204], [1.538, 4.441, -2.204], [-1.538, 4.441, -2.204], [0.0, 1.776, -0.317], [1.538, 4.441, -0.317], [-1.538, 4.441, -0.317], [-1.538, 2.664, 0.307], [0.0, 0.0, 0.307], [1.538, 2.664, 0.307], [-1.538, 2.664, 2.2], [0.0, 0.0, 2.2], [1.538, 2.664, 2.2], [0.0, 1.776, 2.831], [1.538, 4.441, 2.831], [-1.538, 4.441, 2.831], [-0.0, 1.77, 4.728], [1.534, 4.441, 4.728], [-1.535, 4.441, 4.728], [1.548, 0.891, 5.346], [-1.548, 0.892, 5.346], [-0.001, 3.539, 5.345], [-0.003, 3.606, 7.259], [-1.489, 0.86, 7.26], [1.49, 0.855, 7.261], [-0.0, -0.003, 7.795], [1.538, 2.662, 7.851], [-1.538, 2.662, 7.862], [1.539, 2.67, 9.68], [-1.536, 2.669, 9.701], [2.072, 1.208, 11.427], [0.007, 2.938, 11.431], [-2.075, 1.196, 11.43], [0.003, 0.007, 11.783], [0.754, 1.37, 13.81], [0.808, 4.004, 13.81], [3.06, 2.642, 13.811], [-1.535, 2.672, 13.833], [2.302, 1.341, 16.044], [0.006, 2.677, 16.044], [-2.303, 1.329, 16.045], [0.002, 0.008, 16.036], [0.774, 1.345, 18.294], [0.775, 4.0, 18.296], [3.071, 2.673, 18.297], [-1.536, 2.673, 18.283]]}, "structure_relaxed_in_r2scan": {"lattice_angstrom": [[4.615, 2.664, 0.0], [-4.615, 2.664, 0.0], [-1.552, -0.875, 35.426]], "species": ["W", "Ir", "Ir", "Ir", "Ir", "Ir", "Ir", "W", "Si", "Si", "Si", "C", "C", "C", "Si", "Si", "Si", "C", "C", "C", "Si", "Si", "Si", "C", "C", "C", "Si", "Si", "Si", "C", "C", "C", "Si", "Si", "Si", "C", "C", "C", "Si", "Si", "Si", "C", "C", "C", "Si", "Si", "Si", "C", "C", "C", "Si", "Si", "Si", "C", "C", "C", "Si", "Si", "Ir", "Ir", "Ir", "Si", "Ir", "Ir", "Ir", "W", "Ir", "Ir", "Ir", "W", "Ir", "Ir", "Ir", "W"], "cartesian_positions_angstrom": [[1.542, 0.884, -14.871], [-0.774, 2.23, -14.925], [-0.753, 4.881, -14.929], [1.54, 3.538, -14.932], [-0.006, 0.927, -12.72], [-2.346, 2.188, -12.718], [2.346, 2.198, -12.72], [0.0, 3.548, -12.608], [0.009, 1.676, -10.416], [-2.996, 1.845, -10.416], [2.973, 1.821, -10.417], [-0.005, 3.557, -9.961], [3.073, 3.556, -9.7], [-3.082, 3.556, -9.673], [-0.003, 3.554, -7.922], [3.074, 3.555, -7.847], [-3.08, 3.555, -7.835], [-1.527, 2.674, -7.252], [1.523, 2.677, -7.252], [-0.005, 5.314, -7.251], [-1.53, 2.671, -5.35], [-0.003, -0.01, -5.35], [1.528, 2.673, -5.351], [1.536, 0.89, -4.732], [-1.54, 0.89, -4.73], [-0.001, 3.553, -4.714], [1.538, 0.888, -2.831], [-1.538, 0.888, -2.831], [0.0, 3.553, -2.831], [0.0, 1.776, -2.204], [1.538, 4.441, -2.204], [-1.538, 4.441, -2.204], [0.0, 1.776, -0.317], [1.538, 4.441, -0.317], [-1.538, 4.441, -0.317], [-1.538, 2.664, 0.307], [0.0, 0.0, 0.307], [1.538, 2.664, 0.307], [-1.538, 2.664, 2.2], [0.0, 0.0, 2.2], [1.538, 2.664, 2.2], [0.0, 1.776, 2.831], [1.538, 4.441, 2.831], [-1.538, 4.441, 2.831], [0.001, 1.774, 4.725], [1.537, 4.442, 4.725], [-1.535, 4.443, 4.725], [1.548, 0.892, 5.346], [-1.545, 0.894, 5.345], [0.0, 3.544, 5.345], [-0.0, 3.604, 7.246], [-1.491, 0.864, 7.246], [1.497, 0.86, 7.248], [0.001, -0.0, 7.813], [1.54, 2.665, 7.84], [-1.536, 2.664, 7.856], [1.542, 2.668, 9.652], [-1.536, 2.662, 9.681], [2.083, 1.208, 11.426], [0.004, 2.913, 11.445], [-2.092, 1.203, 11.445], [-0.0, -0.0, 11.72], [0.741, 1.366, 13.789], [0.806, 4.018, 13.796], [3.063, 2.635, 13.806], [-1.544, 2.674, 13.755], [2.293, 1.341, 16.028], [0.003, 2.68, 16.038], [-2.309, 1.334, 16.022], [0.003, 0.008, 16.002], [0.767, 1.345, 18.261], [0.768, 4.002, 18.267], [3.062, 2.674, 18.253], [-1.549, 2.674, 18.266]]}}, {"contact_face": "(10-10)", "contact_strains_percent": [5.0, -3.3], "area_angstrom2": 49.2, "formula": "C48Ir36Si55W11", "electron_barrier_eV": 0.94, "hole_barrier_eV": 1.97, "interface_energy_J_per_m2": 1.47, "rough_electron_barrier_at_the_opposite_face_eV": 1.37, "k_mesh": [6, 4, 1], "largest_force_eV_per_angstrom": 0.056, "relaxation_settled": true, "thickest_mixed_layer_angstrom": 1.2, "contact_atoms": 47, "contact_atoms_over_3.6_angstrom_from_the_semiconductors": 28, "structure_from_the_learned_potential": {"lattice_angstrom": [[4.615, 2.664, 0.0], [-4.615, 7.993, 0.0], [1.01, -2.072, 36.362]], "species": ["Ir", "Ir", "Ir", "Ir", "W", "W", "Ir", "Ir", "Ir", "W", "W", "Ir", "Ir", "Ir", "Ir", "Ir", "Si", "Si", "Si", "Si", "Si", "Si", "C", "C", "C", "C", "C", "C", "Si", "Si", "Si", "Si", "Si", "Si", "C", "C", "C", "C", "C", "C", "Si", "Si", "Si", "Si", "Si", "Si", "C", "C", "C", "C", "C", "C", "Si", "Si", "Si", "Si", "Si", "Si", "C", "C", "C", "C", "C", "C", "Si", "Si", "Si", "Si", "Si", "Si", "C", "C", "C", "C", "C", "C", "Si", "Si", "Si", "Si", "Si", "Si", "C", "C", "C", "C", "C", "C", "Si", "Si", "Si", "Si", "Si", "Si", "C", "C", "C", "C", "C", "C", "Si", "Si", "Si", "Si", "Si", "Si", "C", "C", "C", "C", "C", "C", "Si", "Si", "Si", "Si", "Si", "Si", "Ir", "Ir", "Ir", "Ir", "W", "Ir", "Ir", "Si", "Ir", "Ir", "W", "W", "Ir", "Ir", "Ir", "Ir", "Ir", "Ir", "Ir", "Ir", "Ir", "Ir", "W", "W", "W", "W", "Ir", "Ir", "Ir", "Ir", "Ir", "Ir"], "cartesian_positions_angstrom": [[0.213, 3.664, -15.514], [2.514, 4.996, -15.504], [0.214, 8.997, -15.476], [-2.084, 7.669, -15.462], [0.212, 1.009, -14.683], [-2.098, 4.999, -14.675], [2.53, 2.336, -14.773], [0.216, 6.333, -14.764], [-0.932, 3.01, -13.12], [-0.913, 8.353, -13.155], [1.354, 4.33, -13.094], [-3.249, 7.0, -12.954], [1.374, 1.656, -12.416], [1.404, 6.928, -12.392], [-0.954, 5.685, -12.413], [3.633, 3.073, -12.401], [-3.105, 7.092, -10.516], [1.51, 4.426, -10.464], [-0.003, 1.789, -10.388], [-1.53, 4.435, -10.385], [-0.001, 7.117, -10.369], [-1.532, 9.767, -10.37], [-1.563, 6.233, -9.77], [-3.078, 8.857, -9.77], [3.059, 3.563, -9.755], [1.535, 6.201, -9.756], [-0.004, 8.883, -9.758], [-0.013, 3.546, -9.744], [-1.542, 6.223, -7.874], [-3.076, 8.878, -7.874], [0.002, 8.884, -7.869], [3.075, 3.557, -7.865], [1.539, 6.217, -7.865], [0.0, 3.554, -7.865], [-1.538, 7.996, -7.248], [-3.075, 5.331, -7.25], [-4.614, 7.995, -7.249], [-0.002, 5.332, -7.25], [1.539, 2.663, -7.25], [3.076, 5.331, -7.243], [-3.075, 5.33, -5.352], [-1.537, 7.994, -5.35], [-1.538, 2.665, -5.349], [0.001, 5.331, -5.353], [0.001, 0.002, -5.351], [1.538, 2.664, -5.353], [0.001, 8.883, -4.72], [1.539, 0.889, -4.719], [1.539, 6.218, -4.719], [-1.538, 6.217, -4.719], [3.076, 3.552, -4.719], [0.0, 3.554, -4.72], [0.0, 8.882, -2.831], [1.538, 0.888, -2.831], [1.538, 6.217, -2.831], [-1.538, 6.217, -2.831], [3.077, 3.553, -2.831], [0.0, 3.553, -2.831], [-1.538, 9.77, -2.204], [0.0, 1.776, -2.204], [0.0, 7.105, -2.204], [-3.077, 7.105, -2.204], [1.538, 4.441, -2.204], [-1.538, 4.441, -2.204], [-1.538, 9.77, -0.317], [0.0, 1.776, -0.317], [0.0, 7.105, -0.317], [-3.077, 7.105, -0.317], [1.538, 4.441, -0.317], [-1.538, 4.441, -0.317], [-3.077, 5.329, 0.307], [-1.538, 7.993, 0.307], [-1.538, 2.664, 0.307], [0.0, 5.329, 0.307], [0.0, 0.0, 0.307], [1.538, 2.664, 0.307], [-3.077, 5.329, 2.2], [-1.538, 7.993, 2.2], [-1.538, 2.664, 2.2], [0.0, 5.329, 2.2], [0.0, 0.0, 2.2], [1.538, 2.664, 2.2], [-1.538, 9.77, 2.831], [0.0, 1.776, 2.831], [0.0, 7.105, 2.831], [-3.077, 7.105, 2.831], [1.538, 4.441, 2.831], [-1.538, 4.441, 2.831], [-1.538, 9.768, 4.711], [0.003, 1.772, 4.715], [0.001, 7.103, 4.711], [-3.077, 7.103, 4.72], [1.537, 4.438, 4.715], [-1.539, 4.443, 4.715], [-0.011, 8.873, 5.344], [1.549, 0.885, 5.357], [1.542, 6.214, 5.346], [-1.533, 6.225, 5.357], [3.078, 3.553, 5.346], [-0.008, 3.546, 5.346], [-0.012, 8.872, 7.223], [-0.009, 3.545, 7.226], [1.541, 6.216, 7.23], [3.08, 3.55, 7.23], [-3.066, 8.881, 7.248], [-1.53, 6.222, 7.247], [-4.61, 7.988, 7.814], [-3.076, 5.33, 7.815], [0.003, 5.321, 7.838], [1.536, 2.666, 7.838], [3.07, 5.322, 7.901], [-1.538, 7.99, 7.961], [-4.372, 7.723, 9.647], [-3.187, 5.669, 9.647], [0.226, 5.082, 9.691], [1.437, 2.981, 9.691], [2.785, 5.157, 9.801], [-1.766, 7.86, 9.907], [3.328, 3.153, 11.194], [1.318, 6.635, 11.195], [1.298, 1.261, 11.255], [-1.334, 5.819, 11.257], [-1.061, 2.94, 12.173], [-0.854, 8.389, 12.09], [1.055, 4.16, 12.241], [-3.379, 6.924, 12.416], [-2.222, 4.894, 13.713], [0.051, 0.956, 13.709], [2.384, 2.261, 13.672], [0.074, 6.264, 13.674], [-2.202, 7.609, 14.464], [2.385, 4.929, 14.501], [0.095, 8.934, 14.552], [0.058, 3.585, 14.587], [-1.089, 5.595, 16.088], [1.224, 1.587, 16.083], [1.235, 6.923, 16.095], [3.539, 2.933, 16.088], [-3.369, 6.937, 16.861], [-1.089, 2.921, 16.896], [-1.073, 8.268, 16.886], [1.22, 4.253, 16.914], [-2.234, 4.93, 18.468], [0.074, 0.93, 18.478], [0.073, 6.259, 18.496], [2.379, 2.264, 18.492], [-2.219, 7.586, 19.273], [0.069, 3.605, 19.274], [0.078, 8.918, 19.257], [2.368, 4.928, 19.282]]}, "structure_relaxed_in_r2scan": {"lattice_angstrom": [[4.615, 2.664, 0.0], [-4.615, 7.993, 0.0], [1.017, -2.062, 36.331]], "species": ["Ir", "Ir", "Ir", "Ir", "W", "W", "Ir", "Ir", "Ir", "W", "W", "Ir", "Ir", "Ir", "Ir", "Ir", "Si", "Si", "Si", "Si", "Si", "Si", "C", "C", "C", "C", "C", "C", "Si", "Si", "Si", "Si", "Si", "Si", "C", "C", "C", "C", "C", "C", "Si", "Si", "Si", "Si", "Si", "Si", "C", "C", "C", "C", "C", "C", "Si", "Si", "Si", "Si", "Si", "Si", "C", "C", "C", "C", "C", "C", "Si", "Si", "Si", "Si", "Si", "Si", "C", "C", "C", "C", "C", "C", "Si", "Si", "Si", "Si", "Si", "Si", "C", "C", "C", "C", "C", "C", "Si", "Si", "Si", "Si", "Si", "Si", "C", "C", "C", "C", "C", "C", "Si", "Si", "Si", "Si", "Si", "Si", "C", "C", "C", "C", "C", "C", "Si", "Si", "Si", "Si", "Si", "Si", "Ir", "Ir", "Ir", "Ir", "W", "Ir", "Ir", "Si", "Ir", "Ir", "W", "W", "Ir", "Ir", "Ir", "Ir", "Ir", "Ir", "Ir", "Ir", "Ir", "Ir", "W", "W", "W", "W", "Ir", "Ir", "Ir", "Ir", "Ir", "Ir"], "cartesian_positions_angstrom": [[0.215, 3.656, -15.539], [2.518, 4.984, -15.529], [0.214, 8.989, -15.495], [-2.088, 7.662, -15.494], [0.215, 0.993, -14.66], [-2.099, 4.989, -14.655], [2.52, 2.329, -14.794], [0.214, 6.316, -14.786], [-0.916, 3.005, -13.179], [-0.902, 8.34, -13.172], [1.351, 4.318, -13.062], [-3.279, 6.973, -12.994], [1.406, 1.609, -12.418], [1.429, 6.887, -12.39], [-0.966, 5.709, -12.424], [3.618, 3.104, -12.406], [-3.111, 7.084, -10.519], [1.495, 4.414, -10.484], [-0.017, 1.791, -10.401], [-1.53, 4.432, -10.393], [0.008, 7.111, -10.372], [-1.525, 9.784, -10.372], [-1.565, 6.234, -9.772], [-3.078, 8.856, -9.787], [3.046, 3.57, -9.742], [1.535, 6.187, -9.752], [-0.007, 8.879, -9.76], [-0.02, 3.542, -9.739], [-1.54, 6.224, -7.873], [-3.074, 8.882, -7.88], [0.001, 8.884, -7.873], [3.074, 3.56, -7.86], [1.542, 6.216, -7.864], [-0.003, 3.552, -7.87], [-1.537, 7.998, -7.245], [-3.075, 5.332, -7.247], [-4.612, 7.997, -7.249], [-0.003, 5.333, -7.246], [1.538, 2.662, -7.245], [3.076, 5.332, -7.232], [-3.075, 5.331, -5.352], [-1.538, 7.996, -5.351], [-1.539, 2.666, -5.346], [-0.0, 5.331, -5.352], [0.003, 0.003, -5.352], [1.538, 2.664, -5.352], [0.001, 8.883, -4.719], [1.539, 0.889, -4.717], [1.538, 6.219, -4.716], [-1.538, 6.219, -4.718], [3.077, 3.552, -4.717], [0.0, 3.554, -4.717], [0.0, 8.882, -2.831], [1.538, 0.888, -2.831], [1.538, 6.217, -2.831], [-1.538, 6.217, -2.831], [3.077, 3.553, -2.831], [0.0, 3.553, -2.831], [-1.538, 9.77, -2.204], [0.0, 1.776, -2.204], [0.0, 7.105, -2.204], [-3.077, 7.105, -2.204], [1.538, 4.441, -2.204], [-1.538, 4.441, -2.204], [-1.538, 9.77, -0.317], [0.0, 1.776, -0.317], [0.0, 7.105, -0.317], [-3.077, 7.105, -0.317], [1.538, 4.441, -0.317], [-1.538, 4.441, -0.317], [-3.077, 5.329, 0.307], [-1.538, 7.993, 0.307], [-1.538, 2.664, 0.307], [0.0, 5.329, 0.307], [0.0, 0.0, 0.307], [1.538, 2.664, 0.307], [-3.077, 5.329, 2.2], [-1.538, 7.993, 2.2], [-1.538, 2.664, 2.2], [0.0, 5.329, 2.2], [0.0, 0.0, 2.2], [1.538, 2.664, 2.2], [-1.538, 9.77, 2.831], [0.0, 1.776, 2.831], [0.0, 7.105, 2.831], [-3.077, 7.105, 2.831], [1.538, 4.441, 2.831], [-1.538, 4.441, 2.831], [-1.541, 9.77, 4.714], [0.001, 1.772, 4.718], [-0.0, 7.101, 4.714], [-3.078, 7.104, 4.723], [1.536, 4.439, 4.718], [-1.541, 4.443, 4.718], [-0.014, 8.873, 5.341], [1.547, 0.886, 5.354], [1.54, 6.215, 5.347], [-1.536, 6.224, 5.355], [3.076, 3.555, 5.347], [-0.01, 3.547, 5.343], [-0.008, 8.876, 7.222], [-0.009, 3.546, 7.227], [1.539, 6.216, 7.234], [3.077, 3.552, 7.234], [-3.067, 8.885, 7.248], [-1.529, 6.223, 7.248], [-4.608, 7.992, 7.812], [-3.072, 5.334, 7.811], [0.0, 5.324, 7.838], [1.534, 2.666, 7.838], [3.068, 5.323, 7.905], [-1.539, 7.992, 7.962], [-4.379, 7.727, 9.645], [-3.185, 5.664, 9.644], [0.229, 5.077, 9.695], [1.435, 2.986, 9.695], [2.768, 5.151, 9.795], [-1.781, 7.852, 9.902], [3.319, 3.139, 11.175], [1.301, 6.635, 11.179], [1.29, 1.246, 11.25], [-1.348, 5.82, 11.252], [-1.029, 2.958, 12.115], [-0.851, 8.39, 12.047], [1.109, 4.196, 12.268], [-3.386, 6.924, 12.414], [-2.218, 4.898, 13.704], [0.053, 0.959, 13.695], [2.386, 2.255, 13.628], [0.07, 6.269, 13.632], [-2.207, 7.607, 14.481], [2.392, 4.933, 14.494], [0.097, 8.932, 14.529], [0.069, 3.59, 14.562], [-1.079, 5.589, 16.072], [1.228, 1.595, 16.064], [1.233, 6.944, 16.064], [3.552, 2.921, 16.054], [-3.37, 6.943, 16.845], [-1.075, 2.92, 16.872], [-1.069, 8.262, 16.854], [1.233, 4.263, 16.876], [-2.221, 4.928, 18.434], [0.076, 0.932, 18.439], [0.079, 6.262, 18.454], [2.391, 2.265, 18.436], [-2.222, 7.594, 19.236], [0.082, 3.598, 19.237], [0.09, 8.918, 19.228], [2.38, 4.937, 19.244]]}}], "notes_on_the_results": {"notes": ["the search could add or remove atoms at the chemical potentials given, as if from a reservoir, and the interface energy includes what that gained; had the two crystals been their only source, with pure elements left over, the same cells would give 1.82 J/m², or less if those elements reacted in turn"]}, "run_times": ["structure search with the learned potential PET-MAD, 2 runs (74 to 150 atoms): 565 to 704 s each on 16 vCPUs (AMD EPYC).", "r²SCAN relaxation in our DFT code, 2 runs (74 to 150 atoms): 175 to 266 s each on 16 vCPUs (Intel Xeon).", "r²SCAN single point in our DFT code (74 atoms): 365 s on 16 vCPUs (Intel Xeon).", "r²SCAN single point in our DFT code (150 atoms): 417 s on 16 vCPUs (Intel Xeon)."]}